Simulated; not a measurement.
{"formula": "Zr3GeO8", "space_group": "I-42m", "property": "point defect", "of": {"defect": "Sb on Ge's site"}, "method": {"name": "r²SCAN supercell at one k-point, searched from several starting structures in PBEsol, relaxed in VASP, given its energies by single points in our DFT code, corrected for its size, and set against HSE06's band edges, with VASP's changes of energy in a larger supercell of 144 atoms", "program": "VASP 6.6.1 for the supercells' structures, with our DFT code for their energies, our DFT code for the band edges and the permittivity, and pydefect 0.10.1 for the correction", "known_error": "Twenty donors' levels were 0.15 eV from measured ones on average, but the seven deeper than 0.1 eV were 0.4 off and the worst 1.4; formation energies were 0.5 eV off for Schottky and Frenkel pairs, nearly all in halides, and a like calculation of neutral oxygen vacancies was 0.8 eV off; those tests had no larger supercell. All those tests but the oxygen vacancies' had VASP's energies for the supercells, and not our DFT code's. The cells weren't relaxed again in our DFT code, which would usually change the energies only slightly. A capture's relaxation and emission peak are more sensitive to that."}, "notes": ["Charges from +1 to −1 were calculated, in a supercell of 60 atoms whose images lie 9.5 Å apart. There, at one mean-value k-point, away from Γ, VASP relaxed eight defect structures with PBEsol, and then, with r²SCAN, the best at each charge that the defect held. A relaxation stops, often at its first step in the second functional, once it is predicted to gain under 4 meV more in the first or 8 meV in the second, and that gain is counted. One that runs out of steps may have up to 50 meV left. The size correction (after Kumagai and Oba) uses a static permittivity of 16 to 27 by axis.", "The remaining notes are on the crystal's structure and ground state.", "The gap in r²SCAN is typically 20 to 30% too narrow, by our tests."], "caution": "Some of these results are doubtful; see the notes after them.", "values": {"host_band_gap_eV": 5.72, "stable_charges": [1, -1], "transition_levels": [{"charges": "+1/-1", "above_valence_band_eV": 4.0, "below_conduction_band_eV": 1.72}], "formation_energy_with_fermi_level_at_valence_band_top_eV": {"+1": -2.12, "0": 2.08, "-1": 5.89}, "formation_energy_with_fermi_level_in_mid_gap_eV": 0.74, "growth_for_these_energies": {"favours_the_defect": "most", "chemical_potentials_from_elements_at_0_K_eV": {"Sb": -2.3, "Ge": -3.38}, "in_equilibrium_with": ["solid ZrO₂ from the Materials Project", "solid SbO₂ from the Materials Project"]}, "capture_of_a_carrier": {"charge_before": -1, "captures": "hole", "zero_phonon_line_eV": 3.81, "relaxation_energy_eV": 1.06, "mean_phonon_energy_meV": 68, "huang_rhys_factor": 15.5, "classical_barrier_to_nonradiative_capture_eV": 1.78, "emission_peak_if_radiative_eV": 2.75, "emission_width_at_300_K_eV": 0.68}}, "structure": {"cell": {"a": 5.015, "c": 10.493}, "sites": [["Zr", "2a", 0, 0, 0], ["Zr", "4d", 0, 0.5, 0.25], ["Ge", "2b", 0, 0, 0.5], ["O", "8i", 0.1961, 0.1961, 0.1598], ["O", "8i", 0.2132, 0.2132, 0.4113]], "relaxed_in": "r²SCAN", "starting_structure": "a measured one from the Crystallography Open Database"}, "ground_state": {"method": "r²SCAN", "program": "our DFT code", "energy_above_hull_meV_per_atom": 2, "magnetic_order": "none"}, "notes_on_the_results": {"notes": ["Aligned by the mean electrostatic potential, HSE06's valence-band top lies 0.74 eV below r²SCAN's, and its conduction-band bottom 0.39 eV above r²SCAN's, whose gap is 4.60 eV with the supercell's settings. Unless it is said below, a deep level stays put while those edges move, so its depth changes by that edge's shift.", "The formation energies and levels are from single points in our DFT code with r²SCAN, at the same k-point, on the structures that VASP relaxed: the perfect cell's and the defect's at charges of +1, 0 and −1. The elements' energies are our DFT code's too, as the chemical potentials are. The structures, the spins, the orbitals that decide which states count, the changes in the larger supercell and the relaxation that follows a capture are VASP's. So are r²SCAN's own gap and band edges above, and the energy by which the perfect crystal traps a carrier, which therefore compares only roughly with the energies here.", "With r²SCAN, VASP also relaxed the states that are stable or nearly so in a larger supercell, of 144 atoms whose images lie 11.9 Å apart, and corrected them likewise. That changed their energies by +0.02 eV at +1, −0.03 eV at 0 and −0.11 eV at −1. The results include those changes, while the structures, the relaxation that follows a capture and any other state's energy are the first cell's. Counting from the valence-band top, the first cell alone gave (+1/−1) at 4.06 eV.", "The level (+1/−1) takes more than one electron at once (negative U), and there the charge 0 lies 0.20 eV higher.", "At a charge of +1, it has 4 O at 1.90 Å, where Ge had 4 O at 1.78 Å. At a charge of −1, it has 4 O at 2.11 Å, where Ge had 4 O at 1.78 Å.", "These energies put the crystal 2 meV per atom above its competing phases of other formulas, which is within the functional's error, so it is taken as level with them, which narrows the chemical potentials' range or fixes them.", "At a charge of −1 the defect can capture a hole from the valence-band top, which frees 3.81 eV. The atoms then move, by 1.6 amu^½ Å in mass-weighted distance, and give 1.06 eV to phonons, so the emission peaks at 2.75 eV. Of that relaxation, 0.35 eV is the correction for the cell's size, mostly for the ions' polarisation beyond it. The motion and its forces are only those within the cell. By the forces that set off that motion, the phonons' mean energy is 68 meV, and so the Huang–Rhys factor is 16. That makes the band 0.63 eV wide at half its height in the cold, and 0.68 eV at 300 K. The two states' parabolas cross 1.8 eV up, which is the classical barrier to capture without light. Any error in HSE06's gap passes into these energies. This capture is at the level (0/−1), 3.81 eV above the valence-band top and 1.92 eV below the conduction-band bottom. That isn't among the levels above, since the state at a charge of 0 misses being stable by 0.20 eV where it comes nearest. In that state, with one unpaired electron and 83% of the atoms' spin on one Sb and four O, it has 4 O at 2.00 Å, where Ge had 4 O at 1.78 Å. Stiff modes rule the phonons' mean energy, so the Huang–Rhys factor is a lower bound. The hole is taken from its band's edge, though by this method it first traps itself in this crystal, by 0.42 eV, which would lower the zero-phonon line by as much. In our tests in GaN, this method's emission peaks were 0.15 to 0.9 eV too low.", "O₂ is taken as no richer than at 1000 K and 1 bar, and all else is at 0 K. With the Fermi level less than 2.12 eV above the valence-band top its energy is below zero, so it would form until it had pushed the Fermi level back.", "Only the nearest neighbours are listed, so longer bonds may be left out. HSE06 often makes so wide a gap too narrow, by a few tenths of an eV or, in the widest, by over 2 eV, so levels may lie further from one edge or both than is given, and one just inside the true gap may be missed. The edges' error also passes into the formation energies of charged states, and of those with a shallow or localised carrier."]}, "run_times": {"this_property": ["Our DFT code, r²SCAN single point, 5 runs: from 4 s (12 atoms, 75 k-points) to 26 s (60 atoms, 1 k-point, spin-polarised) on 4 vCPUs, summing to 85 s.", "Our DFT code, HSE06 single point with band energies (12 atoms, 75 k-points, bands at 6 k-points): 53 s on 16 vCPUs (AMD EPYC).", "Our DFT code, r²SCAN single point with band energies (12 atoms, 147 k-points, bands at 4 k-points): 10 s on 4 vCPUs (Intel Xeon 6975P-C).", "Our DFT code, r²SCAN DFPT Γ-point phonons, permittivity and Born charges with their ground state (12 atoms, 75 k-points, 75-point k-mesh for the density and further k-points of its own for the field's response): 77 s on 4 vCPUs (Intel Xeon Platinum 8488C).", "pydefect, finite-size charge corrections, 10 runs: 2 s each on 4 vCPUs (Intel Xeon), summing to 20 s.", "Its runs, timed or not, include those on the perfect crystal, and any on an element, but not those behind its hull of competing phases."]}}